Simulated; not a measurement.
{"formula": "CaPd4", "space_group": "Imma", "property": "electric field gradients and quadrupole couplings", "method": {"name": "r²SCAN", "program": "our DFT code", "known_error": "In our tests on 74 crystals, 83 quadrupole couplings of various elements lay typically 10% from the measured ones, and within 25% four times in five, though small ones can be far off."}, "notes": ["The gradients are for atoms at rest. Vzz is the tensor's principal value of largest size. A coupling is the size of eQVzz/h, for the isotope's tabulated quadrupole moment Q (Stone, IAEA, INDC(NDS)-0833, 2021). A site's number counts its element's sites in the structure's order."], "caution": "Some of these results are doubtful; see the notes after them.", "values": {"sites": {"Ca": {"Vzz_1e21_V_per_m2": 0.53, "asymmetry": 0.37, "Vzz_axis": "along c (towards a neighbouring Pd)", "isotope": "43Ca", "quadrupole_coupling_size_MHz": 0.519, "highest_NQR_line_MHz": 0.11}, "Pd1": {"Vzz_1e21_V_per_m2": -5.2, "asymmetry": 0.04, "isotope": "105Pd", "quadrupole_coupling_size_MHz": 83.0, "highest_NQR_line_MHz": 24.9}, "Pd2": {"Vzz_1e21_V_per_m2": 7.11, "asymmetry": 0.49, "isotope": "105Pd", "quadrupole_coupling_size_MHz": 113, "highest_NQR_line_MHz": 32.7}, "Pd3": {"Vzz_1e21_V_per_m2": 0.99, "asymmetry": 0.68, "isotope": "105Pd", "quadrupole_coupling_size_MHz": 15.7, "highest_NQR_line_MHz": 4.39}}}, "structure": {"cell": {"a": 4.404, "b": 5.614, "c": 13.722}, "sites": [["Ca", "4e", 0, 0.25, 0.3978], ["Pd", "4a", 0, 0, 0], ["Pd", "4e", 0, 0.25, 0.6145], ["Pd", "8h", 0, 0.012, 0.8041]], "relaxed_in": "r²SCAN", "starting_structure": "a calculated one from the Alexandria database"}, "ground_state": {"method": "r²SCAN", "program": "our DFT code", "energy_above_hull_meV_per_atom": 78, "magnetic_order": "none"}, "notes_on_the_results": {"notes": ["The gradient at Pd1, Pd2 and Pd3 is what is left of large parts that cancel. In our repeats of gradients over 0.3 × 10²¹ V/m² that passed our other checks, our DFT code's and VASP's sizes differed by over a quarter at 3 of 36 sites of Pd and 12 of 55 of Pt.", "At Pd1, Pd2 and Pd3, a coarser mesh of k-points may change the gradient by up to a quarter, or by 0.04 × 10²¹ V/m² where it is small."]}, "run_times": {"this_property": ["Our DFT code, r²SCAN single point with electric field gradients, 2 runs (10 atoms): 14 s (1,125 k-points) and 44 s (2,560 k-points) on 16 vCPUs (Intel Xeon)."]}}